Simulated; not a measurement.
{"film": "amorphous In–Zn oxide (In:Zn = 1:2)", "defect": "one added H", "series": "Added H atoms in amorphous In–Zn oxide (In:Zn = 1:2), from site to site", "method": "Plane-wave PAW DFT in our DFT code, at the one k-point (¼, ¼, ¼) and at the film's own fixed lattice. r²SCAN found the structures, with the middle of a smooth cutoff at 330 eV in the searches and then at 540 eV. HSE06, DD-PBE0 and HISS are single points at those structures, at 510 eV. DD-PBE0 has 1/ε∞ = 0.249 of exact exchange, by the film's calculated ε∞, and HISS is a double range-separated hybrid. An even number of electrons was relaxed without spin, and then tested for a lower magnetic state in r²SCAN, but in the hybrids only at saddles with a narrow gap. \"HSE06, relaxed\" is no single point, but has each structure converged again in HSE06. At each charge DFT relaxed starting structures about the site, and for a full shell that stayed there a learned potential proposed more. The lowest form at the site was taken, which needn't be the lowest in the cell. Where hops were searched, it then settled, step by step, into any lower minimum that it reaches with its electrons kept, either over less than 0.2 eV or, if that minimum is no hop away, by a way no higher than its lowest hop. Values are for the settled form unless they say otherwise. H was searched throughout one sphere, of radius 3.5 Å about an O, so its forms lie at different places. At +1 it's a hydroxyl. At −1 it was searched as H⁻ on metal, and separately as a hydroxyl beside two electrons that metals trap within 4.2 Å of the H, and a level takes the lower of those in each method unless it says otherwise. That second search mostly began by drawing two metals together as the O between them made way. It had no learned potential, hops or settling, so how fast its form arises is unknown, and charge 0 wasn't started from it. A hop moves an O or H by over 1.5 Å to another site, or changes what an H is bonded to. It keeps any trapped electrons at every minimum and saddle on its way, and in r²SCAN has a barrier back of at least 0.15 eV. Its barrier is r²SCAN's highest saddle over the start, with no zero-point energy or correction for images. Where it has several, those within 0.1 eV of that one were tested too, and some lower ones, as where its prefactor is large. Its rate adds the waiting time over any of them that lengthens the wait by a quarter or more in some method. An untested one may still be the slowest. A rate is along that one way, and counts no time in any minimum but the start. A hop's end may fall further. A single hop may be undone, so these aren't the activation energies of diffusion. Climbing-image nudged elastic bands (NEBs) ran towards the likeliest neighbouring minima. A saddle was sought at each hump, and any that converged was relaxed down both sides, until saddles, or NEBs with no hump, joined the two ends, or a few rounds had run. The lowest hops found are given, with each sort of end in turn. Rates are from harmonic transition-state theory with quantum modes and no thermal expansion, times Skodje and Truhlar's tunnelling factor for a parabolic barrier. A prefactor is one saddle's rate divided by exp(−barrier/kT), so it includes the zero-point energy, which the barrier leaves out. Every method's rate has r²SCAN's prefactor, in which any other mode within 15 cm⁻¹ of zero counts as 15. The modes are the whole cell's, at the lower cutoff. Structures and charges are r²SCAN's. In, Ga and Zn count as bonded to O within 2.65, 2.35 and 2.5 Å, and to H within 2.45, 2.2 and 2.25. A bond to O is broken or made if it passes that by 0.15 Å on both sides. Coordinates are in Å from the O, the vacant site, the H or the middle of two H.", "film's_making": "The film is modelled by 7 cubic, periodic and stoichiometric cells of 156 atoms, with no surface and no hydrogen of their own. A learned potential cooled each from a melt, at 10 K/ps from 1,900 to 700 K, at no pressure. 1 more of this film's cells was dropped for beginning to crystallise. r²SCAN relaxed the cells to zero pressure, though a cube keeps a shear stress of about 1 GPa, and aged them: it put a vacancy (neutral, and +2) or a proton at each O, or a hydride beside each metal atom, relaxed, undid that and relaxed again, and kept any form that was over 0.04 eV lower with no O–O or metal–metal bond. A wider search can still find lower ones. A sputtered or ALD film isn't made so, and its structure may differ.", "known_errors": "At 34 sites r²SCAN's search was repeated with twice the effort and another seed. Of their 50 lowest barriers, 37 stayed within 0.05 eV. The rest moved by a median of 24%, and three several-fold, mostly as the defect began in another form. At the full cutoff and with opposite finite differences, 12 hops' r²SCAN prefactors moved by 0.08 of a decade (root mean square; 20%), but the harmonic approximation itself wasn't tested. Converged again in cells eight times as large, in r²SCAN at the lower cutoff, 61 barriers moved by 0.10 eV (root mean square; 12% of their mean), and most where the defect rearranges the film widely. Nine more had saddles whose filled level lay over r²SCAN's conduction edge or within 0.3 eV of it, and at least four of those ionised. Even with their electrons kept at the defect, the nine fell by 25% on average (17% in HSE06 at those structures), and two by over 75%. At the same structures, 31 r²SCAN barriers differed in VASP by 0.05 eV (root mean square; 6%). Against the RPA at the same structures, 36 barriers of defects with H were on average 12% lower in r²SCAN, and 7 to 8% in HSE06 and DD-PBE0, while HISS's scattered by 12%. For 24 of bare vacancies, the root mean square difference was 5% in HSE06 and DD-PBE0, 10% in r²SCAN and 14% in HISS. ", "lab_check": "We found no measurement of single hops in a film, or of H⁻'s, so only H⁺'s long-range diffusion was tested. For H⁺ in crystalline In₂O₃, HSE06's diffusivity at 450 °C was 6 times the measured one, within our bar of 30 times, but its activation energy was 44% (0.21 eV) too high, which misses our bar of 25%. In amorphous InGaZnO₄, HSE06's diffusivity (a geometric mean of eight cells) was off from four measured ones by a factor of 12 (from the logarithms' root mean square), within the bar of 30, being about 12 times too low at 100 °C and 19 times too high at 400. Its activation energy was 54% (0.44 eV) over the slope through those four, which misses the bar of 25%, and the other methods' were 46 to 68% over. The search was widened after the first comparison, in which HSE06 had a factor of 14 and 61%. The four are from one study, by way of a later paper's figure, of films rich in H whose ratio we took to be 1:1:1, and don't lie on one line: deuterium's slope up to 200 °C is 0.89 eV, and H's from 300 °C is 1.29. In crystalline ZnO, where we set no bar as measured slopes disagree, HSE06's diffusivity at 300 °C was about 85 times two measured ones, which traps may lower. Models of films' anneals and transistors' drift that were built on like calculations have missed their tests against measurements.", "cell": {"atoms": "In24 Zn48 O84", "side_Å": 12.46, "film's_density_g/cm³": 6.17}, "site": "cell 1, site 154, an O that was chosen at random, apart from its cell's others", "charges": [{"charge": "+1", "start": {"hydrogen_is": "a hydroxyl", "hydrogen": [{"nearest_O_Å": 0.966, "next_O_Å": 2.45, "between_those_O_Å": 2.8, "nearest_O's_metals": "Zn at 2.07 Å (4 O), In at 2.16 Å (5 O), In at 2.20 Å (6 O)", "Bader_charge_e": 0.56}]}, "search": "18 relaxations at neighbouring places, 18 NEBs and 23 saddles", "hops": [{"hop": "the proton moves to another O", "saddles_on_the_way": 2, "at_the_highest": "a rearrangement on the way", "H_moves_Å": [2.75], "film's_change": {"furthest_move": "Zn by 1.17 Å", "move_over_0.5_Å": "3 Zn", "bonds_broken": "4 Zn–O", "bonds_made": "4 Zn–O"}, "saddle": {"its_unstable_mode_moves_most": "H", "hydrogen": [{"nearest_O_Å": 0.97, "next_O_Å": 2.18, "between_those_O_Å": 2.66, "nearest_O's_metals": "Zn at 2.01 Å (4 O), In at 2.24 Å (5 O), Zn at 2.45 Å (6 O)", "Bader_charge_e": 0.56}], "atoms_within_3.5_Å_of_the_moving_H_xyz": "H 0.00 0.00 0.00; O -0.71 -0.03 -0.66; O 1.79 -0.92 -0.84; Zn -0.69 2.12 0.51; O -0.39 0.93 2.09; Zn -1.71 -1.61 0.07; In 0.78 0.17 -2.32; Zn 0.22 -0.90 2.48; O 1.65 1.97 0.64; Zn 0.93 -2.69 -0.20; In 3.01 0.34 0.41; O -1.93 -1.67 1.99; O -2.34 2.17 -0.62; O 2.39 -0.71 2.18; O 0.51 2.22 -2.46; O -0.82 -3.17 -0.76; O 0.55 -2.78 1.83", "imaginary_wavenumber_cm⁻¹": 134}, "end": {"hydrogen_is": "a hydroxyl", "hydrogen": [{"nearest_O_Å": 0.969, "next_O_Å": 2.08, "between_those_O_Å": 2.65, "nearest_O's_metals": "Zn at 2.04 Å (4 O), In at 2.22 Å (5 O), In at 2.29 Å (6 O)", "Bader_charge_e": 0.56}]}, "end_over_the_start_eV": {"r²SCAN": 0.28, "HSE06": 0.39, "DD-PBE0": 0.39, "HISS": 0.45, "HSE06, relaxed": 0.39}, "barrier_eV": {"r²SCAN": 0.59, "HSE06": 0.6, "DD-PBE0": 0.6, "HISS": 0.63, "HSE06, relaxed": 0.6}, "barrier's_range_across_methods": {"eV": 0.03, "percent_of_their_mean": 6}, "zero-point_change_eV": -0.03, "rates": {"100 °C": {"prefactor_THz": 29.0, "log10_of_the_rate_per_second": {"r²SCAN": 5.4, "HSE06": 5.3, "DD-PBE0": 5.3, "HISS": 5.0, "HSE06, relaxed": 5.3}, "range_in_decades": 0.5, "H's_rate_over_D's": 1.1}, "250 °C": {"prefactor_THz": 27.0, "log10_of_the_rate_per_second": {"r²SCAN": 7.7, "HSE06": 7.6, "DD-PBE0": 7.6, "HISS": 7.4, "HSE06, relaxed": 7.6}, "range_in_decades": 0.3, "H's_rate_over_D's": 1.0}, "400 °C": {"prefactor_THz": 27.0, "log10_of_the_rate_per_second": {"r²SCAN": 9.0, "HSE06": 8.9, "DD-PBE0": 8.9, "HISS": 8.7, "HSE06, relaxed": 8.9}, "range_in_decades": 0.3, "H's_rate_over_D's": 1.0}}}, {"hop": "the proton moves to another O", "saddles_on_the_way": 1, "H_moves_Å": [1.65], "film's_change": {"furthest_move": "Zn by 1.28 Å", "move_over_0.5_Å": "2 Zn and 1 O", "bonds_broken": "2 Zn–O", "bonds_made": "1 In–O and 3 Zn–O"}, "saddle": {"its_unstable_mode_moves_most": "Zn", "hydrogen": [{"nearest_O_Å": 1.171, "next_O_Å": 1.25, "between_those_O_Å": 2.38, "nearest_O's_metals": "Zn at 1.97 Å (4 O), In at 2.18 Å (6 O), Zn at 2.25 Å (4 O), Zn at 2.27 Å (4 O)", "Bader_charge_e": 0.61}], "atoms_within_3.5_Å_of_the_moving_H_xyz": "H 0.00 0.00 0.00; O 0.48 -1.03 0.28; O -0.17 1.11 -0.53; Zn 1.45 0.23 -1.35; Zn -1.37 -1.71 0.36; In 0.89 2.40 0.78; In 0.57 -0.90 2.45; O 0.25 1.29 2.51; O -1.55 -0.96 2.24; O 2.70 1.07 -0.20; In -1.35 2.10 -1.98; O -3.05 -1.30 -0.44; Zn 0.91 -3.24 0.26; O 1.43 -0.49 -3.06", "imaginary_wavenumber_cm⁻¹": 579}, "end": {"hydrogen_is": "a hydroxyl", "hydrogen": [{"nearest_O_Å": 1.012, "next_O_Å": 1.52, "between_those_O_Å": 2.53, "nearest_O's_metals": "Zn at 1.96 Å (4 O), In at 2.15 Å (6 O), Zn at 2.22 Å (5 O)", "Bader_charge_e": 0.63}]}, "end_over_the_start_eV": {"r²SCAN": 0.42, "HSE06": 0.4, "DD-PBE0": 0.4, "HISS": 0.52, "HSE06, relaxed": 0.4}, "barrier_eV": {"r²SCAN": 0.64, "HSE06": 0.64, "DD-PBE0": 0.64, "HISS": 0.73, "HSE06, relaxed": 0.64}, "barrier's_range_across_methods": {"eV": 0.1, "percent_of_their_mean": 15}, "zero-point_change_eV": -0.14, "rates": {"100 °C": {"prefactor_THz": 2700.0, "log10_of_the_rate_per_second": {"r²SCAN": 6.8, "HSE06": 6.8, "DD-PBE0": 6.7, "HISS": 5.5, "HSE06, relaxed": 6.8}, "range_in_decades": 1.3, "H's_rate_over_D's": 3.7}, "250 °C": {"prefactor_THz": 850.0, "log10_of_the_rate_per_second": {"r²SCAN": 8.8, "HSE06": 8.8, "DD-PBE0": 8.7, "HISS": 7.9, "HSE06, relaxed": 8.8}, "range_in_decades": 0.9, "H's_rate_over_D's": 2.7}, "400 °C": {"prefactor_THz": 470.0, "log10_of_the_rate_per_second": {"r²SCAN": 9.9, "HSE06": 9.9, "DD-PBE0": 9.9, "HISS": 9.2, "HSE06, relaxed": 9.9}, "range_in_decades": 0.7, "H's_rate_over_D's": 2.2}}}, {"hop": "the proton moves to another O", "saddles_on_the_way": 2, "at_the_highest": "H turns on its O", "H_moves_Å": [3.02], "film's_change": {"furthest_move": "O by 0.43 Å", "bonds_broken": "1 In–O"}, "saddle": {"its_unstable_mode_moves_most": "H", "hydrogen": [{"nearest_O_Å": 0.975, "next_O_Å": 2.03, "between_those_O_Å": 2.86, "nearest_O's_metals": "Zn at 2.06 Å (4 O), In at 2.22 Å (5 O), In at 2.33 Å (6 O)", "Bader_charge_e": 0.54}], "atoms_within_3.5_Å_of_the_moving_H_xyz": "H 0.00 0.00 0.00; O 0.02 -0.97 -0.08; O -0.02 1.50 1.37; In 1.53 -0.02 1.42; In -1.20 -0.23 -1.78; O 1.74 1.33 -0.72; Zn -2.20 1.23 0.93; O -2.67 -0.32 -0.28; O -1.19 1.86 -1.68; Zn 1.51 -2.29 -0.60; In 0.23 2.88 -0.33; O 0.50 -0.37 -3.03; O 2.93 -1.37 0.38; O 0.68 -1.06 3.02; Zn 1.97 0.97 -2.69", "imaginary_wavenumber_cm⁻¹": 574}, "end": {"hydrogen_is": "a hydroxyl", "hydrogen": [{"nearest_O_Å": 0.998, "next_O_Å": 1.71, "between_those_O_Å": 2.69, "nearest_O's_metals": "Zn at 2.06 Å (5 O), In at 2.30 Å (6 O), In at 2.30 Å (6 O)", "Bader_charge_e": 0.58}]}, "end_over_the_start_eV": {"r²SCAN": 0.26, "HSE06": 0.21, "DD-PBE0": 0.22, "HISS": 0.18, "HSE06, relaxed": 0.21}, "barrier_eV": {"r²SCAN": 1.11, "HSE06": 1.11, "DD-PBE0": 1.12, "HISS": 1.16, "HSE06, relaxed": 1.11}, "barrier's_range_across_methods": {"eV": 0.05, "percent_of_their_mean": 4}, "zero-point_change_eV": -0.03, "rates": {"100 °C": {"prefactor_THz": 30.0, "log10_of_the_rate_per_second": {"r²SCAN": -1.5, "HSE06": -1.5, "DD-PBE0": -1.6, "HISS": -2.2, "HSE06, relaxed": -1.5}, "range_in_decades": 0.7, "H's_rate_over_D's": 1.5}, "250 °C": {"prefactor_THz": 28.0, "log10_of_the_rate_per_second": {"r²SCAN": 2.7, "HSE06": 2.7, "DD-PBE0": 2.7, "HISS": 2.3, "HSE06, relaxed": 2.7}, "range_in_decades": 0.5, "H's_rate_over_D's": 1.4}, "400 °C": {"prefactor_THz": 27.0, "log10_of_the_rate_per_second": {"r²SCAN": 5.1, "HSE06": 5.1, "DD-PBE0": 5.1, "HISS": 4.7, "HSE06, relaxed": 5.1}, "range_in_decades": 0.4, "H's_rate_over_D's": 1.4}}}]}, {"charge": "−1", "start": {"hydrogen_is": "H on metal", "hydrogen": [{"nearest_O_Å": 2.391, "its_metals": "Zn at 1.73 Å (4 O), Zn at 1.75 Å (5 O), Zn at 1.77 Å (4 O)", "Bader_charge_e": -0.43}]}, "search": "22 relaxations at neighbouring places, 16 NEBs and 22 saddles", "ionising": "It can give electrons to the conduction band, as it becomes a hydroxyl. In r²SCAN the lowest such way found has its top 0.64 eV over the start. That is only an upper bound, and has no rate, since the band lies well over its true edge at this k-point.", "hops": [{"hop": "H moves among the metals", "saddles_on_the_way": 1, "H_moves_Å": [2.39], "film's_change": {"furthest_move": "O by 1.94 Å", "move_over_0.5_Å": "2 O, 1 In and 4 Zn", "bonds_broken": "2 In–O and 6 Zn–O", "bonds_made": "1 In–O and 5 Zn–O"}, "saddle": {"its_unstable_mode_moves_most": "H", "hydrogen": [{"nearest_O_Å": 2.216, "its_metals": "Zn at 1.55 Å (3 O), Zn at 2.03 Å (4 O)", "Bader_charge_e": -0.38}], "atoms_within_3.5_Å_of_the_moving_H_xyz": "H 0.00 0.00 0.00; Zn -0.40 -0.15 -1.49; Zn 1.51 0.52 1.25; O -1.25 -0.09 1.83; O 1.69 -1.44 0.70; In -0.26 -2.19 1.17; O 0.67 2.26 0.91; Zn -1.19 1.90 1.58; Zn 2.05 -1.29 -1.32; O 0.41 -1.82 -2.13; O 0.15 1.47 -2.43; Zn 0.57 2.80 -0.98; O -2.23 0.02 -2.05; Zn -3.19 1.07 -0.72", "imaginary_wavenumber_cm⁻¹": 115}, "end": {"hydrogen_is": "H on metal", "hydrogen": [{"nearest_O_Å": 2.553, "its_metals": "Zn at 1.62 Å (3 O), In at 1.96 Å (4 O)", "Bader_charge_e": -0.43}]}, "end_over_the_start_eV": {"r²SCAN": -0.2, "HSE06": -0.06, "DD-PBE0": -0.08, "HISS": 0.01, "HSE06, relaxed": -0.05}, "barrier_eV": {"r²SCAN": 0.29, "HSE06": 0.42, "DD-PBE0": 0.42, "HISS": 0.54, "HSE06, relaxed": 0.43}, "barrier's_range_across_methods": {"eV": 0.25, "percent_of_their_mean": 59}, "zero-point_change_eV": -0.09, "rates": {"100 °C": {"prefactor_THz": 140.0, "log10_of_the_rate_per_second": {"HSE06": 8.4, "DD-PBE0": 8.5, "HISS": 6.9, "HSE06, relaxed": 8.4}, "range_in_decades": 1.6, "H's_rate_over_D's": 1.4}, "250 °C": {"prefactor_THz": 96.0, "log10_of_the_rate_per_second": {"HSE06": 9.9, "DD-PBE0": 10.0, "HISS": 8.8, "HSE06, relaxed": 9.9}, "range_in_decades": 1.2, "H's_rate_over_D's": 1.2}, "400 °C": {"prefactor_THz": 84.0, "log10_of_the_rate_per_second": {"HSE06": 10.7, "DD-PBE0": 10.8, "HISS": 9.9, "HSE06, relaxed": 10.7}, "range_in_decades": 0.9, "H's_rate_over_D's": 1.2}}}, {"hop": "H moves among the metals", "saddles_on_the_way": 1, "H_moves_Å": [3.09], "film's_change": {"furthest_move": "O by 0.99 Å", "move_over_0.5_Å": "1 O and 1 Zn", "bonds_broken": "2 Zn–O", "bonds_made": "1 Zn–O"}, "saddle": {"its_unstable_mode_moves_most": "H", "hydrogen": [{"nearest_O_Å": 2.318, "its_metals": "Zn at 1.61 Å (4 O), In at 2.11 Å (6 O)", "Bader_charge_e": -0.42}], "atoms_within_3.5_Å_of_the_moving_H_xyz": "H 0.00 0.00 0.00; Zn -1.30 -0.39 0.86; In 1.62 0.77 -1.11; O 2.20 -0.51 0.51; O -1.81 1.57 0.56; O 0.53 -0.50 -2.48; O -0.64 -2.48 0.38; O 0.29 2.40 -0.96; Zn -0.31 -2.11 -1.60; In 1.47 -2.61 0.63; Zn -1.80 2.11 -1.34; In -0.15 2.91 1.05; Zn 2.23 0.63 2.08; O -1.19 -0.27 2.89; O -3.12 -1.23 0.38; O -2.21 0.52 -2.55; Zn -2.87 -1.05 -1.57; O 1.55 -2.75 -1.50", "imaginary_wavenumber_cm⁻¹": 113}, "end": {"hydrogen_is": "H on metal", "hydrogen": [{"nearest_O_Å": 2.45, "its_metals": "Zn at 1.80 Å (4 O), In at 2.02 Å (5 O), Zn at 2.05 Å (4 O)", "Bader_charge_e": -0.47}]}, "end_over_the_start_eV": {"r²SCAN": 0.09, "HSE06": 0.07, "DD-PBE0": 0.07, "HISS": 0.0, "HSE06, relaxed": 0.08}, "barrier_eV": {"r²SCAN": 0.58, "HSE06": 0.57, "DD-PBE0": 0.57, "HISS": 0.51, "HSE06, relaxed": 0.58}, "barrier's_range_across_methods": {"eV": 0.07, "percent_of_their_mean": 13}, "zero-point_change_eV": -0.01, "rates": {"100 °C": {"prefactor_THz": 2.7, "log10_of_the_rate_per_second": {"HSE06": 4.7, "DD-PBE0": 4.8, "HISS": 5.5, "HSE06, relaxed": 4.6}, "range_in_decades": 1.0, "H's_rate_over_D's": 1.4}, "250 °C": {"prefactor_THz": 2.5, "log10_of_the_rate_per_second": {"HSE06": 6.9, "DD-PBE0": 6.9, "HISS": 7.5, "HSE06, relaxed": 6.8}, "range_in_decades": 0.7, "H's_rate_over_D's": 1.3}, "400 °C": {"prefactor_THz": 2.4, "log10_of_the_rate_per_second": {"HSE06": 8.1, "DD-PBE0": 8.1, "HISS": 8.6, "HSE06, relaxed": 8.0}, "range_in_decades": 0.5, "H's_rate_over_D's": 1.2}}, "notes": ["At the saddle, in r²SCAN, the highest filled level lies over the conduction edge or within 0.3 eV of it, so in a larger cell the band may take its electrons."]}], "notes": ["At the start, in r²SCAN, the highest filled level lies over the conduction edge or within 0.3 eV of it, so in a larger cell the band may take its electrons."]}], "note_on_the_runs": "A run of rough relaxations has up to four, with the time of all and the steps of the longest.", "run_times": ["rough r²SCAN relaxations of a search, in our DFT code, 11 runs (157 atoms): 89 to 467 s each on 8 vCPUs (AMD EPYC).", "rough r²SCAN bands, with their saddles and descents, in our DFT code, 34 runs (157 atoms): 116 to 1,212 s each on 8 vCPUs (AMD EPYC, Intel Xeon).", "r²SCAN saddle search and single point, in our DFT code, 6 runs (157 atoms): 171 to 376 s each on 8 vCPUs (AMD EPYC).", "single points in HSE06, DD-PBE0, HISS, with the search for lower states, in our DFT code, 10 runs (157 atoms): 34 to 39 s each on one H200.", "HSE06 saddle search and single point, in our DFT code, 5 runs (157 atoms): 23 to 27 s each on one H200.", "r²SCAN relaxation and single point, in our DFT code, 5 runs (157 atoms): 137 to 192 s each on 8 vCPUs (AMD EPYC).", "HSE06 relaxation and single point, in our DFT code, 5 runs (157 atoms): 18 to 24 s each on one H200.", "the whole cell's rough r²SCAN force constants, by finite differences, in our DFT code, 7 runs (157 atoms): 135 to 166 s each on one H200.", "the whole cell's rough r²SCAN force constants, by finite differences, in our DFT code (157 atoms): 180 s on one H100.", "single points in r²SCAN, HSE06, DD-PBE0, HISS, with the search for lower states, in our DFT code, 2 runs (157 atoms): 44 to 45 s each on one H100."]}